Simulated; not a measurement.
{"formula": "Sc6AsTe3S2", "space_group": "C2/m", "property": "electric field gradients and quadrupole couplings", "method": {"name": "r²SCAN", "program": "dft", "known_error": "In our tests on 74 crystals, 83 quadrupole couplings of various elements lay typically 10% from the measured ones, and within 25% four times in five, though small ones can be far off."}, "notes": ["The gradients are for atoms at rest. Vzz is the tensor's principal value of largest size. A coupling is the size of eQVzz/h, for the isotope's tabulated quadrupole moment Q (Stone, IAEA, INDC(NDS)-0833, 2021). A site's number counts its element's sites in the structure's order.", "Spin–orbit coupling is left out, which can move the gradients at and beside Te. In our tests it moved some heavy elements' by next to nothing, and Bi's in Bi₂Se₃ by over half."], "values": {"sites": {"Sc1": {"Vzz_1e21_V_per_m2": -1.07, "asymmetry": 0.09, "isotope": "45Sc", "quadrupole_coupling_size_MHz": 5.68, "highest_NQR_line_MHz": 1.22}, "Sc2": {"Vzz_1e21_V_per_m2": -1.06, "asymmetry": 0.01, "isotope": "45Sc", "quadrupole_coupling_size_MHz": 5.64, "highest_NQR_line_MHz": 1.21}, "As": {"Vzz_1e21_V_per_m2": -0.36, "asymmetry": 0.21, "Vzz_axis": "at 52° to its shortest bond (to Sc)", "isotope": "75As", "quadrupole_coupling_size_MHz": 2.72, "highest_NQR_line_MHz": 1.37}, "Te1": {"Vzz_1e21_V_per_m2": 6.94, "asymmetry": 0.43}, "Te2": {"Vzz_1e21_V_per_m2": 6.93, "asymmetry": 0.21}, "S": {"Vzz_1e21_V_per_m2": -0.88, "asymmetry": 0.03, "isotope": "33S", "quadrupole_coupling_size_MHz": 1.48, "highest_NQR_line_MHz": 0.741}}}, "structure": {"cell": {"a": 6.771, "b": 11.725, "c": 6.978, "beta": 108.85}, "sites": [["Sc", "4i", 0.2727, 0, 0.7974], ["Sc", "8j", 0.238, 0.1698, 0.2041], ["As", "2a", 0, 0, 0], ["Te", "2d", 0, 0.5, 0.5], ["Te", "4h", 0, 0.1649, 0.5], ["S", "4g", 0, 0.3331, 0]], "relaxed_in": "r²SCAN", "starting_structure": "a calculated one from the Alexandria database"}, "ground_state": {"method": "r²SCAN", "program": "dft", "energy_above_hull_meV_per_atom": 51, "magnetic_order": "none"}, "notes_on_the_results": {"notes": ["By Löwdin's projections, As's p orbital along the axis of Vzz holds 1.41 electrons, and the two across it 1.39 each on average. These counts move charge from anions to cations, so they compare only between sites with like neighbours, and to about 0.03 electron. In our tests an imbalance of under 0.2 electron followed the gradient poorly.", "At Sc1, Sc2, Te1, Te2 and S, a coarser mesh of k-points may change the gradient by up to a quarter, or by 0.04 × 10²¹ V/m² where it is small."]}, "run_times": {"this_property": ["r²SCAN single point with electric field gradients, 2 runs (12 atoms): 14 s (360 k-points) and 30 s (720 k-points) on 16 vCPUs (AMD EPYC).", "r²SCAN single point (12 atoms, 360 k-points): 24 s on 16 vCPUs (AMD EPYC).", "Together these used 18 vCPU-minutes."]}}